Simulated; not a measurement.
{"material": "amorphous Sc₂O₃ on GaAs", "family": "amorphous insulators on silicon, germanium and other cubic channels", "design": {"channel": "GaAs", "host": "Sc", "guest": "Sc", "share": 0.3, "nitrogen": 0}, "what": "one periodic stack of amorphous Sc₂O₃ and GaAs(001), with two interfaces", "formula": "Ga48Sc54As40O93", "method": "A stack is periodic, with two abrupt interfaces on GaAs(001), and has no native oxide, interlayer, hydrogen or fixed charge. Both of the channel's faces end in Ga. The insulator has just enough extra anions to take the electrons of the faces' cut bonds. The insulator was melted and quenched between the faces by the learned potential PET-MAD, with every mass set to 25 u, under restraints that keep the channel whole, its back bonds free of anions, the anions apart and the film unpolarised. Then r²SCAN relaxed it for up to about eight steps at one k-point, with the channel's inner planes held, and lined up the two sides by the potentials at their atoms. The insulator's edges are medians over 6 cells of the glass alone, which PET-MAD quenched and r²SCAN relaxed. They are from PBE0 with 1/ε∞ of exact exchange, in one snapshot of PET-MAD's zero-point and 300 K vibrations. The channel's edges are HSE06's at r²SCAN's lattice, with the valence edge raised as spin–orbit coupling raises r²SCAN's. The code is our DFT code, but for the channel's lattice and spin–orbit shift and the glass's ε∞, which are VASP's.", "check_against_measurements": {"summary": "This method failed its check, against internal photoemission from one group on 12 channels and photoemission from seven groups on silicon. Between channels, a change in the insulator's conduction edge over the channel's valence edge was 0.68 eV off (root mean square), where 0.5 was allowed and predicting no change gives 0.70. A change of insulator was 0.69 eV off for electrons, against 0.64, and 0.87 for holes, against 0.92. Without silica, both were about twice as far off as predicting no change. Against internal photoemission, the conduction edges of insulators other than silica lay 0.5 eV too low on silicon, on average, and 0.5 eV too high on germanium. Barriers for holes were 0.7 eV too high on average, and Al₂O₃'s and HfO₂'s on silicon 0.9 to 2.3 eV too high. Nine of the alloy channels weren't compared, SiGe among them. The channel's gap, which the barrier for electrons subtracts, is unchecked, as are the density, the permittivity and the bonds.", "properties": {}}, "caveats": ["The potential feels no long-range field, and it sets where the ions near the interface end up, and so the interface's dipole. Melting eight pairs again in r²SCAN moved their mean barriers by up to 0.7 eV, and the standard errors leave that out.", "A stack has a gap if r²SCAN gives it over 0.3 eV at its one k-point. The others are averaged in, and the mean is unsound if they are the majority.", "By our own rule, a cell is partly crystallised if its cations' strongest Bragg peak is over half a perfect crystal's. Glassy ones have 0.15 to 0.4 of it, and some lie between.", "The hybrid's gaps of these glasses can miss those of real films by about 2 eV either way. Silica's is 9.9 eV against a measured 8.9 (Afanas'ev and Stesmans, 2000)."], "this_stack": {"electron_barrier_ev": 1.459, "hole_barrier_ev": 3.086, "r2scan_gap_at_one_k_point_ev": 1.763}, "mean_of_all_stacks": {"electron_barrier_ev": 1.903, "hole_barrier_ev": 2.642, "percent_with_a_gap": 100.0}, "partly_crystallised": false, "strongest_bragg_peak_of_the_cations": 0.319, "mean_atom_of_the_channel_faces": {"bonds_to_insulator_anions": 2.0, "bonds_to_insulator_cations": 0.188, "bonds_along_the_face": 0.0, "share_with_under_four_bonds": 0.062}, "largest_force_left_ev_angstrom": 0.129, "quench_ps": 13.8, "structure_from_learned_potential": {"lattice_angstrom": [[11.336, 0.0, 0.0], [0.0, 11.336, 0.0], [0.0, 0.0, 31.411]], "sites_fractional": [["Ga", 0.0327, 0.0284, 0.444], ["Ga", 0.2477, 0.2468, 0.4584], ["Ga", 0.0354, 0.514, 0.4528], ["Ga", 0.2393, 0.758, 0.4473], ["Ga", 0.523, 0.0136, 0.4443], ["Ga", 0.7301, 0.2498, 0.455], ["Ga", 0.5346, 0.5284, 0.4636], ["Ga", 0.7495, 0.7384, 0.4542], ["As", 0.1387, 0.375, 0.4082], ["As", 0.3796, 0.135, 0.4081], ["As", 0.1306, 0.8848, 0.4002], ["As", 0.3873, 0.6306, 0.4128], ["As", 0.6235, 0.3876, 0.4103], ["As", 0.8769, 0.1394, 0.409], ["As", 0.6387, 0.872, 0.4051], ["As", 0.882, 0.6207, 0.4098], ["Ga", 0.0043, 0.2559, 0.3621], ["Ga", 0.2592, 0.01, 0.3597], ["Ga", 0.9996, 0.7499, 0.3614], ["Ga", 0.26, 0.5067, 0.3635], ["Ga", 0.5033, 0.2574, 0.3623], ["Ga", 0.7581, 0.0064, 0.3619], ["Ga", 0.5038, 0.7514, 0.3622], ["Ga", 0.7531, 0.5029, 0.3627], ["As", 0.125, 0.125, 0.3158], ["As", 0.375, 0.375, 0.3158], ["As", 0.125, 0.625, 0.3158], ["As", 0.375, 0.875, 0.3158], ["As", 0.625, 0.125, 0.3158], ["As", 0.875, 0.375, 0.3158], ["As", 0.625, 0.625, 0.3158], ["As", 0.875, 0.875, 0.3158], ["Ga", 0.0, 0.0, 0.2707], ["Ga", 0.25, 0.25, 0.2707], ["Ga", 0.0, 0.5, 0.2707], ["Ga", 0.25, 0.75, 0.2707], ["Ga", 0.5, 0.0, 0.2707], ["Ga", 0.75, 0.25, 0.2707], ["Ga", 0.5, 0.5, 0.2707], ["Ga", 0.75, 0.75, 0.2707], ["As", 0.125, 0.375, 0.2256], ["As", 0.375, 0.125, 0.2256], ["As", 0.125, 0.875, 0.2256], ["As", 0.375, 0.625, 0.2256], ["As", 0.625, 0.375, 0.2256], ["As", 0.875, 0.125, 0.2256], ["As", 0.625, 0.875, 0.2256], ["As", 0.875, 0.625, 0.2256], ["Ga", 0.0, 0.25, 0.1805], ["Ga", 0.25, 0.0, 0.1805], ["Ga", 0.0, 0.75, 0.1805], ["Ga", 0.25, 0.5, 0.1805], ["Ga", 0.5, 0.25, 0.1805], ["Ga", 0.75, 0.0, 0.1805], ["Ga", 0.5, 0.75, 0.1805], ["Ga", 0.75, 0.5, 0.1805], ["As", 0.125, 0.125, 0.1353], ["As", 0.375, 0.375, 0.1353], ["As", 0.125, 0.625, 0.1353], ["As", 0.375, 0.875, 0.1353], ["As", 0.625, 0.125, 0.1353], ["As", 0.875, 0.375, 0.1353], ["As", 0.625, 0.625, 0.1353], ["As", 0.875, 0.875, 0.1353], ["Ga", 0.9995, 0.9992, 0.0905], ["Ga", 0.2533, 0.2482, 0.0875], ["Ga", 0.0021, 0.4962, 0.0861], ["Ga", 0.2483, 0.7552, 0.0895], ["Ga", 0.5044, 0.9917, 0.0893], ["Ga", 0.751, 0.2536, 0.0908], ["Ga", 0.5, 0.4985, 0.092], ["Ga", 0.7634, 0.7407, 0.0861], ["As", 0.1422, 0.3836, 0.0399], ["As", 0.3733, 0.1057, 0.0426], ["As", 0.1142, 0.8715, 0.0419], ["As", 0.3886, 0.6352, 0.0482], ["As", 0.6153, 0.3686, 0.0465], ["As", 0.8874, 0.1385, 0.0471], ["As", 0.6456, 0.8791, 0.0422], ["As", 0.8746, 0.6044, 0.0336], ["Ga", 0.0197, 0.2477, 0.9966], ["Ga", 0.2153, 0.0172, 0.9959], ["Ga", 0.0319, 0.7129, 0.9926], ["Ga", 0.2706, 0.5311, 0.9965], ["Ga", 0.5178, 0.2162, 0.002], ["Ga", 0.7544, 0.0313, 0.0005], ["Ga", 0.5336, 0.7354, 0.0025], ["Ga", 0.703, 0.4865, 0.9895], ["O", 0.1223, 0.3247, 0.7854], ["Sc", 0.8661, 0.1829, 0.7216], ["Sc", 0.4936, 0.6314, 0.9175], ["O", 0.6891, 0.3756, 0.946], ["Sc", 0.1293, 0.0831, 0.5333], ["Sc", 0.4705, 0.1367, 0.8517], ["Sc", 0.6373, 0.7465, 0.5417], ["O", 0.747, 0.5306, 0.6795], ["O", 0.6103, 0.7103, 0.8457], ["O", 0.147, 0.1232, 0.4694], ["O", 0.1732, 0.4032, 0.9372], ["O", 0.3687, 0.5345, 0.9456], ["Sc", 0.1566, 0.7286, 0.7114], ["O", 0.6084, 0.0547, 0.6514], ["O", 0.1693, 0.8909, 0.744], ["O", 0.4621, 0.7347, 0.5411], ["Sc", 0.4223, 0.5779, 0.5608], ["Sc", 0.3641, 0.8879, 0.5388], ["Sc", 0.2127, 0.5601, 0.9092], ["O", 0.3012, 0.8414, 0.5977], ["O", 0.9816, 0.788, 0.9435], ["Sc", 0.8858, 0.0095, 0.8299], ["Sc", 0.254, 0.2566, 0.9272], ["Sc", 0.8663, 0.234, 0.5539], ["O", 0.2377, 0.431, 0.689], ["O", 0.0322, 0.559, 0.899], ["Sc", 0.3774, 0.7609, 0.6494], ["Sc", 0.9804, 0.7183, 0.8783], ["Sc", 0.0168, 0.2295, 0.8226], ["Sc", 0.6565, 0.407, 0.724], ["O", 0.7571, 0.0239, 0.7245], ["O", 0.2379, 0.5615, 0.562], ["O", 0.574, 0.4007, 0.6172], ["O", 0.5861, 0.1628, 0.8002], ["O", 0.9292, 0.2914, 0.9493], ["O", 0.0478, 0.4891, 0.5114], ["Sc", 0.257, 0.2659, 0.6565], ["O", 0.2544, 0.503, 0.8498], ["O", 0.3006, 0.0667, 0.5516], ["O", 0.0409, 0.2314, 0.5485], ["O", 0.9894, 0.0622, 0.7083], ["O", 0.6114, 0.615, 0.9705], ["Sc", 0.4348, 0.0631, 0.6742], ["Sc", 0.263, 0.6498, 0.8149], ["O", 0.3764, 0.3793, 0.7738], ["O", 0.3286, 0.9283, 0.6805], ["O", 0.4891, 0.9636, 0.4995], ["O", 0.1361, 0.1491, 0.9705], ["O", 0.7611, 0.7931, 0.7262], ["Sc", 0.4736, 0.8174, 0.833], ["O", 0.6364, 0.6468, 0.4817], ["O", 0.9841, 0.721, 0.7093], ["O", 0.2443, 0.8035, 0.5044], ["Sc", 0.9014, 0.3588, 0.6425], ["Sc", 0.8394, 0.6279, 0.7197], ["Sc", 0.5742, 0.5487, 0.8197], ["O", 0.3662, 0.7218, 0.7161], ["Sc", 0.4261, 0.2115, 0.7555], ["Sc", 0.1703, 0.03, 0.6987], ["O", 0.0612, 0.0595, 0.8176], ["O", 0.0786, 0.901, 0.6636], ["O", 0.6478, 0.1393, 0.9761], ["Sc", 0.3528, 0.8719, 0.9156], ["O", 0.3451, 0.1628, 0.8089], ["Sc", 0.0009, 0.9568, 0.931], ["Sc", 0.3679, 0.8848, 0.7457], ["Sc", 0.9271, 0.8928, 0.7213], ["O", 0.5429, 0.8426, 0.7715], ["Sc", 0.9927, 0.0509, 0.6364], ["O", 0.1226, 0.7375, 0.8412], ["O", 0.379, 0.275, 0.8796], ["O", 0.8512, 0.0353, 0.9522], ["O", 0.6332, 0.5981, 0.5785], ["Sc", 0.7363, 0.0304, 0.6059], ["O", 0.8035, 0.0634, 0.5462], ["O", 0.3009, 0.1594, 0.7093], ["O", 0.8555, 0.661, 0.8375], ["O", 0.1434, 0.1376, 0.6465], ["O", 0.8046, 0.3729, 0.5881], ["O", 0.1294, 0.2687, 0.8723], ["O", 0.9655, 0.9055, 0.8735], ["Sc", 0.0116, 0.3846, 0.9026], ["O", 0.4122, 0.5957, 0.6256], ["O", 0.6226, 0.2261, 0.8829], ["O", 0.0578, 0.4333, 0.6163], ["O", 0.4132, 0.1944, 0.6325], ["O", 0.5051, 0.4649, 0.5182], ["O", 0.4199, 0.2724, 0.9595], ["O", 0.6374, 0.1184, 0.4668], ["Sc", 0.0842, 0.4237, 0.7362], ["O", 0.6989, 0.6155, 0.7702], ["Sc", 0.9183, 0.8924, 0.5391], ["O", 0.0115, 0.9679, 0.4976], ["O", 0.9838, 0.3185, 0.7], ["O", 0.3654, 0.721, 0.8794], ["Sc", 0.2717, 0.3304, 0.8262], ["O", 0.791, 0.803, 0.5069], ["O", 0.857, 0.183, 0.7859], ["O", 0.5259, 0.528, 0.7083], ["O", 0.1664, 0.6386, 0.9714], ["O", 0.1201, 0.6526, 0.4608], ["O", 0.0244, 0.7538, 0.5619], ["O", 0.7571, 0.3078, 0.509], ["Sc", 0.5947, 0.2507, 0.6478], ["Sc", 0.6514, 0.4055, 0.5575], ["Sc", 0.7338, 0.2476, 0.8294], ["Sc", 0.5929, 0.5659, 0.6411], ["O", 0.5336, 0.2815, 0.7071], ["Sc", 0.1266, 0.6564, 0.5251], ["O", 0.7213, 0.941, 0.8194], ["O", 0.463, 0.7931, 0.9535], ["O", 0.5668, 0.199, 0.5625], ["O", 0.1963, 0.6864, 0.651], ["O", 0.4816, 0.033, 0.7354], ["Sc", 0.1152, 0.8943, 0.8068], ["O", 0.3116, 0.8362, 0.8042], ["O", 0.8468, 0.1507, 0.8698], ["O", 0.2753, 0.3492, 0.5981], ["Sc", 0.622, 0.0603, 0.5269], ["O", 0.1944, 0.5896, 0.755], ["O", 0.5392, 0.4959, 0.8787], ["O", 0.2721, 0.2946, 0.5143], ["O", 0.2098, 0.9462, 0.9414], ["Sc", 0.8473, 0.501, 0.8095], ["Sc", 0.3806, 0.2209, 0.5658], ["O", 0.5655, 0.7625, 0.67], ["O", 0.9029, 0.3712, 0.8473], ["Sc", 0.5281, 0.3497, 0.9141], ["Sc", 0.6869, 0.9006, 0.681], ["Sc", 0.139, 0.3812, 0.5521], ["O", 0.8667, 0.1711, 0.6208], ["O", 0.6906, 0.4032, 0.7961], ["Sc", 0.1286, 0.827, 0.6089], ["O", 0.931, 0.5083, 0.7555], ["O", 0.4396, 0.6177, 0.7879], ["O", 0.9375, 0.8738, 0.785], ["Sc", 0.2144, 0.5166, 0.6279], ["O", 0.7515, 0.292, 0.6864], ["O", 0.0436, 0.979, 0.5809], ["O", 0.6399, 0.9136, 0.5707], ["Sc", 0.7731, 0.203, 0.9287], ["Sc", 0.3567, 0.5135, 0.7338], ["Sc", 0.5563, 0.6935, 0.7327], ["O", 0.4465, 0.9644, 0.8717], ["Sc", 0.7504, 0.7707, 0.8043], ["Sc", 0.6352, 0.0135, 0.7698], ["O", 0.8276, 0.9267, 0.6441]]}, "structure_after_r2scan": {"lattice_angstrom": [[11.336, 0.0, 0.0], [0.0, 11.336, 0.0], [0.0, 0.0, 31.411]], "sites_fractional": [["Ga", 0.0228, 0.0226, 0.4441], ["Ga", 0.2376, 0.239, 0.4592], ["Ga", 0.0244, 0.5076, 0.4517], ["Ga", 0.2287, 0.752, 0.4476], ["Ga", 0.5108, 0.0079, 0.4439], ["Ga", 0.7165, 0.2445, 0.4558], ["Ga", 0.5245, 0.5232, 0.4641], ["Ga", 0.7371, 0.7351, 0.4543], ["As", 0.1325, 0.37, 0.4082], ["As", 0.3716, 0.1324, 0.408], ["As", 0.1242, 0.8815, 0.4004], ["As", 0.3803, 0.6278, 0.4134], ["As", 0.6166, 0.3849, 0.4103], ["As", 0.8689, 0.1367, 0.4098], ["As", 0.6314, 0.8697, 0.405], ["As", 0.8738, 0.6191, 0.4101], ["Ga", 0.9994, 0.2511, 0.3623], ["Ga", 0.2545, 0.0057, 0.3598], ["Ga", 0.9954, 0.7461, 0.3615], ["Ga", 0.2557, 0.5029, 0.3639], ["Ga", 0.4996, 0.254, 0.3624], ["Ga", 0.7542, 0.0032, 0.362], ["Ga", 0.4992, 0.7474, 0.3622], ["Ga", 0.7487, 0.4995, 0.3627], ["As", 0.125, 0.125, 0.3158], ["As", 0.375, 0.375, 0.3158], ["As", 0.125, 0.625, 0.3158], ["As", 0.375, 0.875, 0.3158], ["As", 0.625, 0.125, 0.3158], ["As", 0.875, 0.375, 0.3158], ["As", 0.625, 0.625, 0.3158], ["As", 0.875, 0.875, 0.3158], ["Ga", 0.0, 0.0, 0.2707], ["Ga", 0.25, 0.25, 0.2707], ["Ga", 0.0, 0.5, 0.2707], ["Ga", 0.25, 0.75, 0.2707], ["Ga", 0.5, 0.0, 0.2707], ["Ga", 0.75, 0.25, 0.2707], ["Ga", 0.5, 0.5, 0.2707], ["Ga", 0.75, 0.75, 0.2707], ["As", 0.125, 0.375, 0.2256], ["As", 0.375, 0.125, 0.2256], ["As", 0.125, 0.875, 0.2256], ["As", 0.375, 0.625, 0.2256], ["As", 0.625, 0.375, 0.2256], ["As", 0.875, 0.125, 0.2256], ["As", 0.625, 0.875, 0.2256], ["As", 0.875, 0.625, 0.2256], ["Ga", 0.0, 0.25, 0.1805], ["Ga", 0.25, 0.0, 0.1805], ["Ga", 0.0, 0.75, 0.1805], ["Ga", 0.25, 0.5, 0.1805], ["Ga", 0.5, 0.25, 0.1805], ["Ga", 0.75, 0.0, 0.1805], ["Ga", 0.5, 0.75, 0.1805], ["Ga", 0.75, 0.5, 0.1805], ["As", 0.125, 0.125, 0.1353], ["As", 0.375, 0.375, 0.1353], ["As", 0.125, 0.625, 0.1353], ["As", 0.375, 0.875, 0.1353], ["As", 0.625, 0.125, 0.1353], ["As", 0.875, 0.375, 0.1353], ["As", 0.625, 0.625, 0.1353], ["As", 0.875, 0.875, 0.1353], ["Ga", 0.9978, 0.9995, 0.0908], ["Ga", 0.2499, 0.2498, 0.0875], ["Ga", 0.9997, 0.498, 0.0862], ["Ga", 0.2478, 0.7549, 0.0894], ["Ga", 0.5028, 0.991, 0.0889], ["Ga", 0.7489, 0.2545, 0.0907], ["Ga", 0.4988, 0.4994, 0.0915], ["Ga", 0.7614, 0.7413, 0.0858], ["As", 0.1358, 0.383, 0.0395], ["As", 0.3638, 0.1021, 0.0435], ["As", 0.1081, 0.8677, 0.0428], ["As", 0.3838, 0.632, 0.0472], ["As", 0.609, 0.3652, 0.0457], ["As", 0.8805, 0.1355, 0.0473], ["As", 0.6392, 0.8757, 0.041], ["As", 0.8673, 0.6018, 0.0339], ["Ga", 0.0041, 0.2504, 0.9969], ["Ga", 0.1986, 0.0191, 0.9976], ["Ga", 0.0245, 0.7088, 0.9931], ["Ga", 0.2646, 0.5267, 0.9954], ["Ga", 0.5046, 0.2134, 0.0023], ["Ga", 0.7445, 0.0311, 0.0006], ["Ga", 0.5256, 0.7314, 0.0006], ["Ga", 0.6855, 0.4809, 0.9866], ["O", 0.0945, 0.3225, 0.7864], ["Sc", 0.836, 0.1745, 0.7217], ["Sc", 0.4807, 0.6306, 0.9141], ["O", 0.6674, 0.3722, 0.9427], ["Sc", 0.1128, 0.0745, 0.5336], ["Sc", 0.4384, 0.1261, 0.8534], ["Sc", 0.6213, 0.7408, 0.5417], ["O", 0.7116, 0.5281, 0.6846], ["O", 0.5593, 0.7166, 0.8616], ["O", 0.138, 0.1152, 0.4699], ["O", 0.1526, 0.4012, 0.9375], ["O", 0.3575, 0.5208, 0.9438], ["Sc", 0.1138, 0.7339, 0.7076], ["O", 0.5799, 0.045, 0.6534], ["O", 0.1434, 0.8868, 0.7436], ["O", 0.4465, 0.7238, 0.5414], ["Sc", 0.4014, 0.5676, 0.5607], ["Sc", 0.3496, 0.878, 0.5391], ["Sc", 0.1995, 0.5602, 0.9095], ["O", 0.283, 0.8305, 0.5974], ["O", 0.9662, 0.7828, 0.9449], ["Sc", 0.8593, 0.0, 0.832], ["Sc", 0.2329, 0.2547, 0.93], ["Sc", 0.8489, 0.228, 0.5532], ["O", 0.2183, 0.4233, 0.6893], ["O", 0.0171, 0.5601, 0.9004], ["Sc", 0.3526, 0.7515, 0.6504], ["Sc", 0.952, 0.7129, 0.8803], ["Sc", 0.9831, 0.2268, 0.8241], ["Sc", 0.628, 0.3931, 0.7231], ["O", 0.7275, 0.0101, 0.7253], ["O", 0.2194, 0.5519, 0.5617], ["O", 0.5575, 0.3959, 0.6154], ["O", 0.5543, 0.1455, 0.8008], ["O", 0.9102, 0.2916, 0.9499], ["O", 0.0342, 0.4812, 0.5104], ["Sc", 0.2295, 0.2585, 0.6574], ["O", 0.225, 0.4962, 0.8485], ["O", 0.2845, 0.0573, 0.5526], ["O", 0.0237, 0.2243, 0.5466], ["O", 0.9575, 0.0516, 0.7071], ["O", 0.6001, 0.6117, 0.9675], ["Sc", 0.4075, 0.0555, 0.6765], ["Sc", 0.2143, 0.6397, 0.8121], ["O", 0.3745, 0.3827, 0.7796], ["O", 0.3024, 0.919, 0.6809], ["O", 0.4757, 0.9514, 0.4985], ["O", 0.1233, 0.1521, 0.9724], ["O", 0.7124, 0.7816, 0.7253], ["Sc", 0.4205, 0.8021, 0.8361], ["O", 0.6286, 0.6388, 0.4822], ["O", 0.943, 0.7197, 0.7104], ["O", 0.2287, 0.7952, 0.5051], ["Sc", 0.8901, 0.341, 0.6415], ["Sc", 0.8034, 0.6244, 0.7253], ["Sc", 0.5024, 0.4921, 0.8114], ["O", 0.3406, 0.7117, 0.7164], ["Sc", 0.4028, 0.2014, 0.7571], ["Sc", 0.1416, 0.0238, 0.6997], ["O", 0.0317, 0.0596, 0.8189], ["O", 0.0592, 0.8881, 0.6634], ["O", 0.6358, 0.138, 0.9767], ["Sc", 0.3233, 0.8621, 0.9201], ["O", 0.3155, 0.16, 0.8093], ["Sc", 0.9861, 0.9509, 0.9324], ["Sc", 0.3348, 0.8721, 0.7464], ["Sc", 0.8807, 0.8913, 0.7247], ["O", 0.5088, 0.8299, 0.7779], ["Sc", 0.9647, 0.0359, 0.6371], ["O", 0.0784, 0.7281, 0.8365], ["O", 0.3509, 0.2684, 0.8803], ["O", 0.8385, 0.0353, 0.9518], ["O", 0.6242, 0.5966, 0.5812], ["Sc", 0.706, 0.0336, 0.6053], ["O", 0.7877, 0.0548, 0.5464], ["O", 0.2745, 0.1522, 0.7103], ["O", 0.8137, 0.6532, 0.8454], ["O", 0.1132, 0.1312, 0.648], ["O", 0.7969, 0.3729, 0.5877], ["O", 0.1015, 0.2669, 0.8724], ["O", 0.9477, 0.9006, 0.8745], ["Sc", 0.9915, 0.3871, 0.9031], ["O", 0.3894, 0.5847, 0.6258], ["O", 0.5911, 0.2177, 0.8822], ["O", 0.0444, 0.4171, 0.6174], ["O", 0.3873, 0.1861, 0.6338], ["O", 0.4951, 0.4621, 0.519], ["O", 0.4016, 0.2651, 0.9603], ["O", 0.6214, 0.1152, 0.4674], ["Sc", 0.0473, 0.4236, 0.7394], ["O", 0.6575, 0.6097, 0.7787], ["Sc", 0.9001, 0.8896, 0.5393], ["O", 0.9964, 0.9624, 0.4976], ["O", 0.9544, 0.3133, 0.7022], ["O", 0.3192, 0.7116, 0.8842], ["Sc", 0.2392, 0.3223, 0.8289], ["O", 0.7719, 0.8038, 0.5067], ["O", 0.8264, 0.1766, 0.7854], ["O", 0.4968, 0.5216, 0.7122], ["O", 0.1611, 0.639, 0.9715], ["O", 0.1119, 0.6438, 0.4598], ["O", 0.0068, 0.7472, 0.5607], ["O", 0.7381, 0.304, 0.51], ["Sc", 0.5659, 0.242, 0.6462], ["Sc", 0.6482, 0.4212, 0.559], ["Sc", 0.6996, 0.2344, 0.8286], ["Sc", 0.5688, 0.5622, 0.6428], ["O", 0.5033, 0.2706, 0.7066], ["Sc", 0.1096, 0.6483, 0.5244], ["O", 0.6966, 0.9289, 0.8216], ["O", 0.4466, 0.7864, 0.9531], ["O", 0.5596, 0.1633, 0.5717], ["O", 0.1699, 0.6769, 0.6501], ["O", 0.4516, 0.0188, 0.7375], ["Sc", 0.0849, 0.8923, 0.8076], ["O", 0.2685, 0.8264, 0.8046], ["O", 0.8188, 0.1468, 0.8688], ["O", 0.2585, 0.3392, 0.5982], ["Sc", 0.6093, 0.0457, 0.5263], ["O", 0.1561, 0.584, 0.752], ["O", 0.508, 0.4842, 0.8735], ["O", 0.2615, 0.2862, 0.5154], ["O", 0.1829, 0.9457, 0.9433], ["Sc", 0.8, 0.4966, 0.8137], ["Sc", 0.3654, 0.2076, 0.5681], ["O", 0.5359, 0.751, 0.6685], ["O", 0.87, 0.3692, 0.849], ["Sc", 0.5006, 0.3459, 0.9138], ["Sc", 0.6556, 0.8911, 0.6775], ["Sc", 0.1262, 0.3716, 0.5511], ["O", 0.8489, 0.1661, 0.6197], ["O", 0.6528, 0.3842, 0.7921], ["Sc", 0.1099, 0.8191, 0.6075], ["O", 0.8923, 0.5029, 0.7609], ["O", 0.3966, 0.6184, 0.7903], ["O", 0.9154, 0.8788, 0.7846], ["Sc", 0.1965, 0.5072, 0.6284], ["O", 0.7227, 0.2802, 0.6845], ["O", 0.0262, 0.9719, 0.5814], ["O", 0.6233, 0.9037, 0.5714], ["Sc", 0.7538, 0.2022, 0.9284], ["Sc", 0.3255, 0.5143, 0.7334], ["Sc", 0.5339, 0.689, 0.7351], ["O", 0.4029, 0.9545, 0.8725], ["Sc", 0.6849, 0.7516, 0.821], ["Sc", 0.6059, 0.9928, 0.7716], ["O", 0.7997, 0.9263, 0.6435]]}, "definitions": "The barrier for holes is the channel's valence edge less the insulator's, and that for electrons is the insulator's conduction edge less the channel's. By our own rule, the glass's valence edge passes over one filled level for every 20 anions, which in oxides usually puts it 0.2 to 0.7 eV under the highest, and with nitrogen can put it further. Its conduction edge passes over up to as many empty levels that are spread over fewer than ten atoms.", "run_times": ["r²SCAN and HSE06 on the channel's crystal in our DFT code (8 atoms): 46 s on 16 vCPUs (Intel Xeon).", "melt, quench and vibrations of the glass with PET-MAD, 6 runs (105 atoms): 959 to 2,937 s each on 4 vCPUs (AMD EPYC, Intel Xeon).", "r²SCAN relaxation of the glass in our DFT code, 6 runs (105 atoms): 75 to 466 s each on 16 vCPUs (AMD EPYC, Intel Xeon).", "levels of the glass in our DFT code, once with HSE06 and twice with dielectric-dependent PBE0, 6 runs (105 atoms): 253 to 497 s each on 16 vCPUs (AMD EPYC).", "melt and quench of the insulator on the channel with PET-MAD, 10 runs (235 atoms): 1,271 to 2,011 s each on 16 vCPUs (AMD EPYC).", "r²SCAN relaxation of the stack in our DFT code, 10 runs (235 atoms): 211 to 607 s each on 16 vCPUs (AMD EPYC, Intel Xeon)."]}